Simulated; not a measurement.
{"formula": "Ca8MgCu2", "space_group": "C2/m", "property": "plasma frequency and Fermi velocity", "method": {"name": "r²SCAN", "program": "The DFT code and BoltzTraP2 26.3.1", "known_error": "In our tests on 28 metals, its plasma frequencies missed the measured ones by 13% in the median and were mostly too high, most of all in the magnets Fe and FeSn, at 1.7 and 2.6 times the measured."}, "notes": ["BoltzTraP2 interpolated the bands from 3405 irreducible k-points. The sums over the Fermi surface are at 300 K, without spin–orbit coupling. The plasma frequency is Drude's, unscreened. All electrons are taken to have one mean free path λ, which isn't calculated. Correlations that make electrons heavier are left out."], "structure": {"cell": {"a": 9.388, "b": 13.734, "c": 5.86, "beta": 104.09}, "sites": [["Ca", "4g", 0, 0.2483, 0], ["Ca", "4i", 0.3823, 0, 0.2], ["Ca", "8j", 0.1954, 0.1316, 0.5852], ["Mg", "2a", 0, 0, 0], ["Cu", "4h", 0, 0.3159, 0.5]], "relaxed_in": "r²SCAN", "starting_structure": "a calculated one from the Alexandria database"}, "values": {"plasma_frequency_eV": 2.7, "rms_fermi_velocity_1e5_m_per_s": 3.64, "resistivity_times_mean_free_path_1e-16_ohm_m2": 27.1, "lowest_plasma_frequency_eV": 2.43, "highest_plasma_frequency_eV": 2.83, "resistivity_times_mean_free_path_along_best_axis_1e-16_ohm_m2": 25.4, "resistivity_times_mean_free_path_along_worst_axis_1e-16_ohm_m2": 30.1}, "ground_state": {"method": "r²SCAN", "program": "dft", "energy_above_hull_meV_per_atom": 67, "magnetic_order": "none"}, "notes_on_the_results": {"notes": ["The plasma frequency is 2.83 eV along b, 2.82 at 3° from a and 2.43 at 3° from the normal to the ab plane, with a root mean square of 2.70. On their own k-mesh, these sums have 0.70 states per eV and atom at the Fermi level.", "The resistivity times λ is 25.4 × 10⁻¹⁶ Ω m² along b, 26.2 at 6° from the normal to the bc plane and 30.1 at 6° from c, with a harmonic mean of 27.1."]}, "run_times": {"this_property": ["r²SCAN single point with band energies, 11 runs (11 atoms, 150 k-points): from 12 s (bands at 63 k-points) to 65 s (bands at 1,328 k-points) on 16 vCPUs (AMD EPYC), summing to 6.5 min.", "BoltzTraP2, band interpolation and Boltzmann transport, 4 runs (11 atoms, 9 bands): from 3 s (63 irreducible k-points) to 10 s (1,328 irreducible k-points) on 4 vCPUs (AMD EPYC), summing to 20 s.", "BoltzTraP2, band interpolation and Boltzmann transport (11 atoms, 9 bands, 3,405 irreducible k-points): 27 s on 32 vCPUs (AMD EPYC).", "Together these used 2.0 vCPU-hours."]}}